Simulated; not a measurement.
{"formula": "K2InPuO6", "space_group": "Fm-3m", "property": "magnetic ground state among collinear orders", "method": {"name": "r²SCAN+U (U = 1 eV on Pu)", "program": "dft", "known_error": "Our tests don't give its error for the magnetic order of a compound of Np or Pu, and it can choose the wrong order, or give one to a crystal that really has none."}, "notes": ["The moments are spins alone, and a site's is that within a sphere whose radius is about 0.4 of its atom's shortest bond.", "The values with spin–orbit coupling rest on a further run, with no atom moved and the spins started along c. All the others leave it out. A small change in an actinide's spin doesn't show that the coupling matters little.", "The moments on plutonium are the spins alone, without the orbital moment, which opposes the spin and is usually as large or larger. The real moments on plutonium, and their order, may be quite different, or they may vanish.", "With spin–orbit coupling a gap in r²SCAN+U is usually too narrow, so it needn't be nearer the real one than the gap without."], "caution": "Some of these results are doubtful; see the notes after them.", "structure": {"cell": {"a": 8.316}, "sites": [["K", "8c", 0.25, 0.25, 0.25], ["In", "4a", 0, 0, 0], ["Pu", "4b", 0.5, 0.5, 0.5], ["O", "24e", 0.2594, 0, 0]], "relaxed_in": "r²SCAN+U (U = 1 eV on Pu)", "starting_structure": "a calculated one from the Alexandria database"}, "values": {"magnetic_order": "antiferromagnetic", "kind_of_order_is_decided_in_this_method": true, "net_moment_μB_per_formula_unit": 0.0, "site_moments_μB": {"Pu": [1.25, -1.25], "O": [0.06, -0.06]}, "with_spin_orbit": {"sizes_of_spin_moments_μB": {"Pu": 1.14}}, "without_it_on_the_same_k_points": {"sizes_of_spin_moments_μB": {"Pu": 1.25}}, "list_of_orders": [{"order": "the ground state's order (spins opposed in 2/3 of the Pu–Pu pairs at 5.88 Å)", "energy_meV_per_magnetic_atom": -9.4}, {"order": "spins opposed in half of the Pu–Pu pairs at 5.88 Å", "energy_meV_per_magnetic_atom": -6.8}, {"order": "parallel spins", "energy_meV_per_magnetic_atom": 0}, {"order": "no moments", "energy_meV_per_magnetic_atom": 962}]}, "ground_state": {"method": "r²SCAN+U", "program": "dft", "energy_above_hull_meV_per_atom": 34}, "notes_on_the_results": {"notes": ["By their coarse meshes of k-points, the list's energies can be several meV off.", "Spins are opposed in 2/3 of the Pu–Pu pairs at 5.88 Å and in none at 8.32 Å. The spins form alternating (100) layers, 4.2 Å apart.", "This is the lowest state found from four collinear starts. The list's distances and energies, per Pu, are from rougher runs with fewer k-points, on the structure relaxed from parallel spins. With the full k-points, and relaxed only where that promised a gain, this state lies 9.3 meV per Pu below parallel spins. Relaxing this order promised next to no gain, so its structure is the one to which the parallel start relaxed. In the list, the state at +962 is a metal.", "The electrons with a U may settle in several states, and this is the lowest that a search found in this cell."]}}